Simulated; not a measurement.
{"material": "Pt(111) on SiO₂(101) (α-cristobalite structure)", "family": "metal films on oxides and halides", "design": {"metal": "Pt(111)", "substrate": "cristobalite-SiO2(101)"}, "interface": "Pt(111) on SiO₂(101) (α-cristobalite structure)", "metal_structure": "fcc", "model": "A clean film on a clean face, at 0 K. It is strained to a common cell with at least six of its atoms to a layer, and never to a smaller one or a multiple of that, even where the two lattices match, so it usually meets the face at many different sites. The work of adhesion is the work to part them, or twice the metal's surface energy if that is less. The contact angle follows from it by the Young–Dupré equation.", "method": "r²SCAN+rVV10 with PAW, in the DFT code. The learned potential PET-MAD searched for the face's reconstruction and the film's placing, and DFT relaxed the lowest that it found, with the ceramic's lower half held and the film's outer layers rigid. There is no dipole correction. The search had left different reconstructions on the slab's top and its underside, and the film was laid on each. The first is the top's, and the second is the underside's, copied to the top. The work is counted from the more stable interface, which is the second, to the lower of the two bare slabs and of the two free films. The structures, the distances and the work before the sides relax are that interface's. The ceramic's surface energy is that of a slab with the lower of those two reconstructions on both sides, by r²SCAN+rVV10, with its own PAW datasets and a smooth cutoff centred on 540 eV. Each material's crystal, the ceramic's surface energy and the metal's were calculated once beforehand, and aren't among this design's timed runs. The crystals are from the DFT code, and a surface energy whose method isn't given above is from the DFT code.", "check_against_measurements": {"summary": "The work of adhesion was compared with published wetting, mostly read at second hand (Harding 1970, Ogino 1973, Li 1992, Gladkikh 2015, and others). Nearly all is of liquid drops, whose works were divided by 0.78, the median ratio of the liquids' measured tensions to the calculated surface energies. On 46 pairs, changes were 0.73 J/m² off, against 0.84 for predicting none, but changes of substrate alone were no better than predicting none, and Fe, Co and Ni on silica came out about 1 J/m² too low. So the least change is supported only for a change of metal. A single contact angle, fitted to all pairs, does better, at 0.60. Pairs that reacted in the laboratory were left out, though some are allowed here, such as Ti on MgO. The angle was not scored, and the height and the barrier are unchecked. Three pairs that were found later, on Y₂O₃ and BaTiO₃, were missed by 0.4 to 0.6 J/m², and leave those figures nearly as they are. Only 16 of the listed crystals were compared, so the rest are unchecked, as are films of Sb, Bi and compounds.", "properties": {"work of adhesion": {"bar": "missed, with an error in a change of 0.73 J/m² where at most 0.45 was allowed, and 73% of signs right where 80% were needed", "least_change_taken_as_resolved": "0.8 J/m²"}}, "failed": {"a work of adhesion's change between two substrates": "an error in a change of 0.68 J/m², against a bar of 0.45 and 0.60 for predicting no change"}}, "caution": "Some of these results are doubtful; see the notes after them.", "work_of_adhesion_J_per_m2": null, "work_to_part_J_per_m2": null, "work_to_part_before_sides_relax_J_per_m2": null, "work_to_part_by_PET_MAD_J_per_m2": null, "given_back_as_sides_relax_J_per_m2": null, "contact_angle_degrees": null, "metal_surface_energy_J_per_m2": 2.1, "ceramic_surface_energy_mean_of_both_faces_J_per_m2": 0.78, "first_layer_above_highest_ceramic_atom_angstrom": null, "first_layer_to_nearest_ceramic_atom": null, "in_the_top_angstrom_of_a_cell_of_the_bare_face": "1 O, for the reconstruction under the film", "area_angstrom2": 40.8, "film_principal_strains": [0.0185, 0.001], "angle_as_laid_between_film_shortest_in_plane_bond_and_face_shortest_repeat_degrees": 29.6, "k_mesh": [5, 3, 1], "electron_barrier_with_HSE06_edges_eV": null, "ceramic_HSE06_gap_on_its_mesh_eV": 7.63, "barrier_range_over_the_middle_atoms_eV": null, "barrier_definition": "The bulk's HSE06 conduction edge, lined up on the electrostatic potential at the slab's middle atoms, less the slab's r²SCAN+rVV10 Fermi level. The range is the span of those atoms' line-ups. That span is between single sites of a thin, relaxed slab, and isn't the mean's error. In 173 test designs the innermost atoms alone moved the mean by at most about 0.25 eV.", "crystals": ["SiO₂ is indexed in P41212, with a = 4.897 Å, c = 6.746 Å, as DFT relaxed it. It started from the Crystallography Open Database's entry 9009686, which PET-MAD relaxed first."], "structure_relaxed_by_PET_MAD": {"cell_angstrom": [[0.0, 4.897, 0.0], [-8.336, 0.0, 0.0], [0.0, 0.0, 35.547]], "elements": ["O", "O", "Si", "O", "Si", "O", "O", "Si", "O", "Si", "O", "O", "O", "O", "Si", "O", "Si", "O", "O", "Si", "O", "Si", "O", "O", "O", "O", "Si", "O", "Si", "O", "O", "Si", "O", "Si", "O", "O", "O", "O", "Si", "O", "Si", "O", "O", "Si", "O", "Si", "O", "O", "Pt", "Pt", "Pt", "Pt", "Pt", "Pt", "Pt", "Pt", "Pt", "Pt", "Pt", "Pt", "Pt", "Pt", "Pt", "Pt", "Pt", "Pt", "Pt", "Pt", "Pt", "Pt", "Pt", "Pt"], "positions_angstrom": [[-5.527, 2.805, 5.5], [-7.74, 1.498, 6.55], [-0.417, 0.959, 7.697], [-0.844, 4.324, 7.425], [-4.929, 3.761, 6.72], [-5.401, 0.38, 6.678], [-5.673, 2.808, 7.857], [-6.161, 1.785, 6.639], [-1.748, 1.863, 7.692], [-2.122, 3.423, 7.845], [-3.333, 3.756, 6.838], [-7.99, 1.087, 9.103], [-2.543, 3.732, 9.364], [-5.753, 1.016, 10.438], [-7.338, 0.741, 10.53], [-7.6, 4.087, 10.88], [-2.906, 3.867, 10.928], [-3.278, 0.513, 11.217], [-4.184, 2.96, 11.312], [-4.594, 1.408, 11.488], [-8.035, 1.65, 11.67], [-0.061, 3.191, 11.965], [-1.648, 3.438, 11.833], [-5.13, 1.156, 12.997], [-7.965, 3.578, 13.473], [-3.082, 1.014, 14.655], [-4.667, 0.775, 14.485], [-5.008, 4.122, 14.787], [-0.16, 3.862, 14.967], [-0.561, 0.515, 15.164], [-1.462, 2.971, 15.322], [-1.828, 1.421, 15.571], [-5.467, 1.665, 15.574], [-5.726, 3.218, 15.914], [-7.306, 3.502, 15.999], [-2.184, 1.254, 17.142], [-5.099, 3.568, 17.361], [-1.474, 1.31, 19.697], [-2.654, 0.965, 18.645], [-3.02, 4.305, 18.828], [-6.938, 4.265, 19.861], [-7.444, 0.424, 18.691], [-7.776, 2.904, 19.853], [-8.221, 1.381, 19.794], [-3.944, 1.867, 19.03], [-4.352, 3.405, 18.766], [-5.376, 3.937, 19.92], [-7.553, 0.425, 21.011], [-4.802, 5.376, 23.285], [-3.442, 2.928, 23.264], [-7.617, 5.355, 23.272], [-6.184, 2.92, 23.3], [-10.42, 5.378, 23.268], [-9.036, 2.915, 23.289], [-4.806, 2.099, 25.562], [-3.418, 4.539, 25.561], [-7.591, 2.106, 25.54], [-6.204, 4.56, 25.552], [-10.369, 2.099, 25.56], [-8.97, 4.565, 25.541], [-4.797, 3.735, 27.781], [-3.407, 1.286, 27.781], [-7.575, 3.735, 27.781], [-6.186, 1.286, 27.781], [-10.354, 3.735, 27.781], [-8.964, 1.286, 27.781], [-4.797, 5.367, 30.047], [-3.407, 2.918, 30.047], [-7.575, 5.367, 30.047], [-6.186, 2.918, 30.047], [-10.354, 5.367, 30.047], [-8.964, 2.918, 30.047]]}, "structure_relaxed_by_DFT": {"cell_angstrom": [[0.0, 4.897, 0.0], [-8.336, 0.0, 0.0], [0.0, 0.0, 35.547]], "elements": ["O", "O", "Si", "O", "Si", "O", "O", "Si", "O", "Si", "O", "O", "O", "O", "Si", "O", "Si", "O", "O", "Si", "O", "Si", "O", "O", "O", "O", "Si", "O", "Si", "O", "O", "Si", "O", "Si", "O", "O", "O", "O", "Si", "O", "Si", "O", "O", "Si", "O", "Si", "O", "O", "Pt", "Pt", "Pt", "Pt", "Pt", "Pt", "Pt", "Pt", "Pt", "Pt", "Pt", "Pt", "Pt", "Pt", "Pt", "Pt", "Pt", "Pt", "Pt", "Pt", "Pt", "Pt", "Pt", "Pt"], "positions_angstrom": [[-5.527, 2.805, 5.5], [-7.74, 1.498, 6.55], [-0.417, 0.959, 7.697], [-0.844, 4.324, 7.425], [-4.929, 3.761, 6.72], [-5.401, 0.38, 6.678], [-5.673, 2.808, 7.857], [-6.161, 1.785, 6.639], [-1.748, 1.863, 7.692], [-2.122, 3.423, 7.845], [-3.333, 3.756, 6.838], [-7.99, 1.087, 9.103], [-2.543, 3.732, 9.364], [-5.753, 1.016, 10.438], [-7.338, 0.741, 10.53], [-7.6, 4.087, 10.88], [-2.906, 3.867, 10.928], [-3.278, 0.513, 11.217], [-4.184, 2.96, 11.312], [-4.594, 1.408, 11.488], [-8.035, 1.65, 11.67], [-0.061, 3.191, 11.965], [-1.648, 3.438, 11.833], [-5.145, 1.147, 12.986], [-7.958, 3.583, 13.465], [-3.075, 1.011, 14.599], [-4.664, 0.762, 14.475], [-5.002, 4.108, 14.77], [-0.156, 3.858, 14.966], [-0.563, 0.511, 15.155], [-1.462, 2.965, 15.297], [-1.84, 1.416, 15.55], [-5.459, 1.653, 15.562], [-5.715, 3.207, 15.91], [-7.298, 3.49, 15.985], [-2.241, 1.248, 17.099], [-5.076, 3.554, 17.342], [-1.447, 1.335, 19.618], [-2.658, 0.964, 18.628], [-3.004, 4.296, 18.796], [-6.932, 4.294, 19.805], [-7.418, 0.448, 18.614], [-7.758, 2.928, 19.732], [-8.194, 1.402, 19.726], [-3.948, 1.861, 19.023], [-4.342, 3.403, 18.766], [-5.37, 3.965, 19.886], [-7.552, 0.448, 20.939], [-4.813, 5.368, 23.274], [-3.441, 2.918, 23.258], [-7.62, 5.349, 23.263], [-6.205, 2.913, 23.283], [-10.405, 5.364, 23.264], [-9.015, 2.907, 23.276], [-4.804, 2.09, 25.524], [-3.418, 4.534, 25.529], [-7.589, 2.09, 25.517], [-6.199, 4.545, 25.525], [-10.37, 2.09, 25.523], [-8.97, 4.549, 25.515], [-4.798, 3.72, 27.732], [-3.409, 1.271, 27.732], [-7.577, 3.72, 27.732], [-6.188, 1.271, 27.732], [-10.355, 3.72, 27.732], [-8.966, 1.271, 27.732], [-4.798, 5.352, 29.998], [-3.409, 2.904, 29.998], [-7.577, 5.352, 29.998], [-6.188, 2.904, 29.998], [-10.355, 5.352, 29.998], [-8.966, 2.904, 29.998]]}, "notes_on_the_results": {"warnings": ["The face's reconstructions come from short searches, so the film or the bare face may prefer yet another."], "why_null": "Values of work_of_adhesion_J_per_m2, work_to_part_J_per_m2, work_to_part_before_sides_relax_J_per_m2, work_to_part_by_PET_MAD_J_per_m2, given_back_as_sides_relax_J_per_m2, contact_angle_degrees, first_layer_above_highest_ceramic_atom_angstrom, first_layer_to_nearest_ceramic_atom, electron_barrier_with_HSE06_edges_eV and barrier_range_over_the_middle_atoms_eV that aren't known to be sound are left out."}, "run_times": ["search of a film's placings with PET-MAD (72 atoms): 45 s on 16 vCPUs (Intel Xeon).", "r²SCAN+rVV10 relaxation of a slab, 5 runs (24 to 72 atoms): 29 to 305 s each on 16 vCPUs (AMD EPYC).", "r²SCAN+rVV10 single point of a bare slab, 2 runs (48 atoms): 16 to 34 s each on 16 vCPUs (AMD EPYC, Intel Xeon).", "r²SCAN+rVV10 single point of a bare film in the DFT code, 2 runs (24 atoms): 22 to 35 s each on 16 vCPUs (AMD EPYC, Intel Xeon).", "r²SCAN+rVV10 single point of a joined cell, 2 runs (72 atoms): 32 to 56 s each on 16 vCPUs (AMD EPYC, Intel Xeon).", "r²SCAN+rVV10 single point of a crystal (12 atoms): 11 s on 16 vCPUs (Intel Xeon).", "HSE06 single point of a crystal (12 atoms): 13 s on 16 vCPUs (AMD EPYC).", "search of a film's placings with PET-MAD (72 atoms): 60 s on 16 vCPUs (AMD EPYC).", "r²SCAN+rVV10 relaxation of a joined cell (72 atoms): 127 s on 16 vCPUs (Intel Xeon).", "r²SCAN+rVV10 relaxation of a bare slab, 2 runs (48 atoms): 37 to 43 s each on 16 vCPUs (AMD EPYC).", "r²SCAN+rVV10 relaxation of a bare film in the DFT code, 2 runs (24 atoms): 66 to 230 s each on 16 vCPUs (Intel Xeon)."]}